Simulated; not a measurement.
{"formula": "Pt4ZnSi3", "space_group": "Pm", "property": "electric field gradients and quadrupole couplings", "method": {"name": "r²SCAN", "program": "dft", "known_error": "These runs use's own PAW data, which differ from the ground state's."}, "notes": ["The gradients are for atoms at rest. Vzz is the tensor's principal value of largest size. A coupling is the size of eQVzz/h, for the isotope's tabulated quadrupole moment Q (Stone, IAEA, INDC(NDS)-0833, 2021). A site's number counts its element's sites in the structure's order.", "Spin–orbit coupling is left out, which can move the gradients at and beside Pt. In our tests it moved some heavy elements' by next to nothing, and Bi's in Bi₂Se₃ by over half."], "caution": "Some of these results are doubtful; see the notes after them.", "values": {"sites": {"Pt1": {"Vzz_1e21_V_per_m2": 18.9, "asymmetry": 0.35, "Vzz_axis": "along b"}, "Pt2": {"Vzz_1e21_V_per_m2": 15.7, "asymmetry": 0.66, "Vzz_axis": "along b"}, "Pt3": {"Vzz_1e21_V_per_m2": 13.2, "asymmetry": 0.15, "Vzz_axis": "along b"}, "Pt4": {"Vzz_1e21_V_per_m2": 9.8, "asymmetry": 0.88, "Vzz_axis": "along b"}, "Zn": {"Vzz_1e21_V_per_m2": -2.64, "asymmetry": 0.12, "isotope": "67Zn", "quadrupole_coupling_size_MHz": 7.78, "highest_NQR_line_MHz": 2.33}, "Si1": {"Vzz_1e21_V_per_m2": -2.53, "asymmetry": 0.42}, "Si2": {"Vzz_1e21_V_per_m2": -2.92, "asymmetry": 0.17}, "Si3": {"Vzz_1e21_V_per_m2": -3.91, "asymmetry": 0.37}}}, "structure": {"cell": {"a": 5.585, "b": 3.512, "c": 6.149, "beta": 89.82}, "sites": [["Pt", "1a", 0, 0, 0], ["Pt", "1a", 0.4914, 0, 0.0827], ["Pt", "1b", 0.0081, 0.5, 0.5856], ["Pt", "1b", 0.4892, 0.5, 0.461], ["Zn", "1a", 0.6865, 0, 0.7002], ["Si", "1a", 0.1837, 0, 0.3658], ["Si", "1b", 0.3335, 0.5, 0.8478], ["Si", "1b", 0.8153, 0.5, 0.2104]], "relaxed_in": "r²SCAN", "starting_structure": "a guess, made by putting other elements into another crystal's structure, and relaxing or resizing it with learned potentials"}, "ground_state": {"method": "r²SCAN", "program": "dft", "energy_above_hull_meV_per_atom": 0, "magnetic_order": "none"}, "notes_on_the_results": {"notes": ["By Löwdin's projections in the DFT code, Pt1's d orbitals hold 8.98 electrons, and dxy + dx²−y² − (dxz + dyz)/2 − dz² is −0.01, with z along the axis of Vzz; Pt2's d orbitals hold 8.98 electrons, and dxy + dx²−y² − (dxz + dyz)/2 − dz² is 0.00, with z along the axis of Vzz; Pt3's d orbitals hold 9.02 electrons, and dxy + dx²−y² − (dxz + dyz)/2 − dz² is −0.05, with z along the axis of Vzz. These counts move charge from anions to cations, so they compare only between sites with like neighbours, and to about 0.03 electron. A positive imbalance makes Vzz more positive, but uneven p orbitals, which aren't counted, often outweigh it.", "The gradient at Pt1, Pt2, Pt3 and Pt4 is what is left of large parts that cancel.", "At Zn, Si1, Si2 and Si3, a coarser mesh of k-points may change the gradient by up to a quarter, or by 0.04 × 10²¹ V/m² where it is small.", "We haven't compared a gradient at Pt1, Pt2, Pt3 and Pt4 with measurement, so the known error doesn't cover it.", "Where the asymmetry is near 1, Vzz's sign and axis say little."]}, "run_times": {"this_property": ["r²SCAN single point with electric field gradients (8 atoms, 3,300 k-points): 42 s on 16 vCPUs (Intel Xeon).", "r²SCAN single point with electric field gradients on a coarser k-mesh as a check (8 atoms, 1,568 k-points): 2.2 min on 4 vCPUs (Intel Xeon).", "r²SCAN single point (8 atoms, 672 k-points): 24 s on 16 vCPUs (AMD EPYC).", "Together these used 27 vCPU-minutes."]}}